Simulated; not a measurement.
{"formula": "Na2Ti(OH)6", "space_group": "R-3", "property": "band gap", "method": {"name": "HSE06, without phonons or spin–orbit coupling, but for the values that name the coupling", "program": "dft"}, "notes": ["Coordinates of k are in the reciprocal axes of the conventional cell."], "values": {"band_gap_eV": 5.23, "gap_type": "indirect", "valence_top_at": "Γ", "conduction_bottom_at": "zone-boundary point k = (0, 0, 1.5)", "least_direct_gap_eV": 5.28, "least_direct_gap_at": "Γ", "band_gap_with_spin_orbit_eV": 5.23}, "structure": {"cell": {"a": 5.744, "c": 13.805}, "sites": [["Na", "6c", 0, 0, 0.3311], ["Ti", "3a", 0, 0, 0], ["O", "18f", -0.004, 0.2812, 0.9192], ["H", "18f", 0.0495, 0.772, 0.1476]], "relaxed_in": "r²SCAN+rVV10", "starting_structure": "a calculated one from the Open Quantum Materials Database"}, "ground_state": {"method": "r²SCAN+rVV10", "program": "dft", "energy_above_hull_meV_per_atom": 21, "band_gap_eV": 3.78, "magnetic_order": "none"}, "notes_on_the_results": {"notes": ["Spin–orbit coupling doesn't change the gap in r²SCAN on this structure, and so is taken not to change HSE06's."], "on_the_method": {"known_error": "In our tests on 35 oxides of early transition metals to which it gave over 4 eV, HSE06's gap was always wider than the measured one, mostly an edge of absorption, by 1.0 eV on average."}}, "run_times": {"this_property": ["HSE06 single point with band energies (15 atoms, 50 k-points, bands at 6 k-points): 14 s on 16 vCPUs (Intel Xeon).", "r²SCAN single point, 2 runs (15 atoms): 5 s (4×4×4 k-mesh) and 14 s (7×7×7 k-mesh) on 4 vCPUs (Intel Xeon).", "r²SCAN single point with band energies, 2 runs (15 atoms, 4×4×4 k-mesh): 10 s (bands at 64 k-points) and 14 s (bands at 90 k-points) on 4 vCPUs (Intel Xeon).", "r²SCAN+SOC single point with band energies (15 atoms, 4×4×4 k-mesh, with a search for the band edges over many further k-points): 7 s on 16 vCPUs (Intel Xeon).", "Together these used 8.5 vCPU-minutes.", "Of these, the runs added for a study of the band edges with spin–orbit coupling (methods run: r²SCAN, r²SCAN+SOC) used 4.7 vCPU-minutes.", "A calculation may also rest on runs that weren't added for it."]}}